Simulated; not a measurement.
{"series": "Core levels of the products of the adsorption of compounds of B on bare Ir(111)", "what_changes": "the ligands", "about": "These values are gathered from the members' own records, and the series may have further members that aren't given here. A pair of members is compared in the methods that have both. The methods disagree on it if two put it in opposite orders, each by more than any stated margin, and it's otherwise too close to tell if one is within that margin. Signs are counted likewise. A percentage is null where the mean size is within the margin. Agreement between methods doesn't show that they're right.", "quantities": [{"quantity": "B 1s binding energy from the Fermi level, in eV", "methods_and_checks": ["Plane-wave PAW DFT in VASP 6.6.1, as the difference of total energies with and without a core hole, corrected on a surface for the hole's periodic images. Each functional takes the same structure, which r²SCAN+rVV10 in our DFT code relaxed, mostly from a learned potential's proposal. Each element's binding energies are tied to one measured line, so the functionals' agreement on their size shows little, and it's their changes between members that test them. The runs have a frozen core, and on our test molecules r²SCAN's 2p shifts of Al, Si, P and S were on average 6 to 7% larger than all-electron PySCF's, by up to 0.6 eV, and some metals' were off by as large a share or more. A small shift whose initial- and final-state parts nearly cancel can be off by a larger one. A member with unlike atoms of an element gives the sort that its note names. Unless the quantity names an element, that atom can be of another element from one member to the next, as the one that binds comes first. Outside metals each face has its own zero, its vacuum level, so a change of binding energy between faces includes that of their potentials, and spectra wouldn't show it as it stands. Members can differ in their site and coverage, and their own records have the known errors."], "members": [{"member": "BH3", "note": "1s of B in BH, bonded to H, and to 3 Ir of the surface; its sort is unchecked against measurements", "r²SCAN": 188.43, "RPBE": 188.8, "PBEsol": 188.75}, {"member": "BCl3", "note": "1s of B in BCl2, bonded to 2 Cl, and to Ir of the surface; its sort is unchecked against measurements", "r²SCAN": 190.48, "RPBE": 190.73, "PBEsol": 190.72}, {"member": "BMe3", "note": "1s of B in C2H6B, bonded to 2 C, and to 3 Ir of the surface; its sort is unchecked against measurements", "r²SCAN": 188.38, "RPBE": 188.75, "PBEsol": 188.73}], "agreement": {"margin": 0.1, "all methods": {"on_each_member's_sign": {"agree": 3, "disagree": 0}, "on_each_pair's_order": {"agree": 2, "disagree": 0, "too_close_to_tell": 1}}, "RPBE against r²SCAN": {"on_each_member's_sign": {"agree": 3, "disagree": 0}, "on_each_pair's_order": {"agree": 2, "disagree": 0, "too_close_to_tell": 1}, "mean_difference": 0.33, "mean_absolute_difference_as_percent_of_the_mean_size": 0.2, "mean_absolute_difference_in_changes_between_members_as_percent_of_their_mean_size": 5.7}, "PBEsol against r²SCAN": {"on_each_member's_sign": {"agree": 3, "disagree": 0}, "on_each_pair's_order": {"agree": 2, "disagree": 0, "too_close_to_tell": 1}, "mean_difference": 0.303, "mean_absolute_difference_as_percent_of_the_mean_size": 0.2, "mean_absolute_difference_in_changes_between_members_as_percent_of_their_mean_size": 5.2}}}, {"quantity": "shift of the named atom's line from the free molecule's, in eV", "methods_and_checks": ["Plane-wave PAW DFT in VASP 6.6.1, as the difference of total energies with and without a core hole, corrected on a surface for the hole's periodic images. Each functional takes the same structure, which r²SCAN+rVV10 in our DFT code relaxed, mostly from a learned potential's proposal. Each element's binding energies are tied to one measured line, so the functionals' agreement on their size shows little, and it's their changes between members that test them. The runs have a frozen core, and on our test molecules r²SCAN's 2p shifts of Al, Si, P and S were on average 6 to 7% larger than all-electron PySCF's, by up to 0.6 eV, and some metals' were off by as large a share or more. A small shift whose initial- and final-state parts nearly cancel can be off by a larger one. A member with unlike atoms of an element gives the sort that its note names. Unless the quantity names an element, that atom can be of another element from one member to the next, as the one that binds comes first. Outside metals each face has its own zero, its vacuum level, so a change of binding energy between faces includes that of their potentials, and spectra wouldn't show it as it stands. Members can differ in their site and coverage, and their own records have the known errors."], "members": [{"member": "BH3", "note": "1s of B in BH, bonded to H, and to 3 Ir of the surface; counted from free BH3's B bonded to 3 H; its sort is unchecked against measurements", "r²SCAN": -3.84, "RPBE": -4.08, "PBEsol": -3.8}, {"member": "BCl3", "note": "1s of B in BCl2, bonded to 2 Cl, and to Ir of the surface; counted from free BCl3's B bonded to 3 Cl; its sort is unchecked against measurements", "r²SCAN": -3.94, "RPBE": -3.9, "PBEsol": -3.61}, {"member": "BMe3", "note": "1s of B in C2H6B, bonded to 2 C, and to 3 Ir of the surface; counted from free BMe3's B bonded to 3 C; its sort is unchecked against measurements", "r²SCAN": -1.97, "RPBE": -2.07, "PBEsol": -1.79}], "agreement": {"margin": 0.1, "all methods": {"on_each_member's_sign": {"agree": 3, "disagree": 0}, "on_each_pair's_order": {"agree": 2, "disagree": 0, "too_close_to_tell": 1}}, "RPBE against r²SCAN": {"on_each_member's_sign": {"agree": 3, "disagree": 0}, "on_each_pair's_order": {"agree": 2, "disagree": 0, "too_close_to_tell": 1}, "mean_difference": -0.1, "mean_absolute_difference_as_percent_of_the_mean_size": 3.9, "mean_absolute_difference_in_changes_between_members_as_percent_of_their_mean_size": 14.2}, "PBEsol against r²SCAN": {"on_each_member's_sign": {"agree": 3, "disagree": 0}, "on_each_pair's_order": {"agree": 2, "disagree": 0, "too_close_to_tell": 1}, "mean_difference": 0.183, "mean_absolute_difference_as_percent_of_the_mean_size": 5.6, "mean_absolute_difference_in_changes_between_members_as_percent_of_their_mean_size": 14.7}}}, {"quantity": "shift from the substrate's own line, of a surface atom that the species has changed, in eV", "methods_and_checks": ["Plane-wave PAW DFT in VASP 6.6.1, as the difference of total energies with and without a core hole, corrected on a surface for the hole's periodic images. Each functional takes the same structure, which r²SCAN+rVV10 in our DFT code relaxed, mostly from a learned potential's proposal. Each element's binding energies are tied to one measured line, so the functionals' agreement on their size shows little, and it's their changes between members that test them. The runs have a frozen core, and on our test molecules r²SCAN's 2p shifts of Al, Si, P and S were on average 6 to 7% larger than all-electron PySCF's, by up to 0.6 eV, and some metals' were off by as large a share or more. A small shift whose initial- and final-state parts nearly cancel can be off by a larger one. A member with unlike atoms of an element gives the sort that its note names. Unless the quantity names an element, that atom can be of another element from one member to the next, as the one that binds comes first. Outside metals each face has its own zero, its vacuum level, so a change of binding energy between faces includes that of their potentials, and spectra wouldn't show it as it stands. Members can differ in their site and coverage, and their own records have the known errors."], "members": [{"member": "BH3", "note": "4f7/2 of surface Ir bonded to 9 Ir, and to B of the species; its sort is unchecked against measurements", "r²SCAN": -0.41, "RPBE": -0.41, "PBEsol": -0.41}, {"member": "BCl3", "note": "4f7/2 of surface Ir bonded to 9 Ir, and to B of the species; its sort is unchecked against measurements", "r²SCAN": -0.23, "RPBE": -0.24, "PBEsol": -0.26}, {"member": "BMe3", "note": "4f7/2 of surface Ir bonded to 9 Ir, and to C and B of the species; its sort is unchecked against measurements", "r²SCAN": -0.25, "RPBE": -0.24, "PBEsol": -0.25}], "agreement": {"margin": 0.1, "all methods": {"on_each_member's_sign": {"agree": 3, "disagree": 0}, "on_each_pair's_order": {"agree": 2, "disagree": 0, "too_close_to_tell": 1}}, "RPBE against r²SCAN": {"on_each_member's_sign": {"agree": 3, "disagree": 0}, "on_each_pair's_order": {"agree": 2, "disagree": 0, "too_close_to_tell": 1}, "mean_difference": 0.0, "mean_absolute_difference_as_percent_of_the_mean_size": 2.2, "mean_absolute_difference_in_changes_between_members_as_percent_of_their_mean_size": 11.1}, "PBEsol against r²SCAN": {"on_each_member's_sign": {"agree": 3, "disagree": 0}, "on_each_pair's_order": {"agree": 2, "disagree": 0, "too_close_to_tell": 1}, "mean_difference": -0.01, "mean_absolute_difference_as_percent_of_the_mean_size": 3.4, "mean_absolute_difference_in_changes_between_members_as_percent_of_their_mean_size": 16.7}}}]}